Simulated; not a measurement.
{"series": "C atoms through sheets with no defect", "what_changes": "the sheet", "about": "These values are gathered from the members' own records, and the series may have further members that aren't given here. A pair of members is compared in the methods that have both. The methods disagree on it if two put it in opposite orders, each by more than any stated margin, and it's otherwise too close to tell if one is within that margin. Signs are counted likewise. A percentage is null where the mean size is within the margin. Agreement between methods doesn't show that they're right.", "quantities": [{"quantity": "the barrier for one neutral atom to pass through, from where it lands on the upper face (0 where it falls into the opening; a low one can hide a deep trap, as it leaves out the energy to get away), in eV", "methods_and_checks": ["Plane-wave PAW DFT in VASP 6.6.1, on a neutral, free-standing sheet. r²SCAN+rVV10 (in TaS₂ and NbS₂, rev-vdW-DF2) relaxed the minima and paths, which the learned potential PET-MAD-S 1.6 proposed, and the other functionals are single points at its structures. Energies are static, with no zero-point terms. This kind missed its only measured barrier: r²SCAN+rVV10 gives 4.2 eV for H through flat graphene, four times the 1.0 eV that one lab infers for it (Sun et al., arXiv:1912.09220), perhaps of another process. H's binding to graphene is within 3% of a value inferred from its lifetime on graphite, and Si's bond in graphene's vacancy within 4% of its imaged length. Six of seven observed sites or moments are right. The exception is H on h-BN, which is seen on B in a thin film, and here rests unbonded. Nothing is checked for the chalcogenides, or for a barrier at a defect. The search can miss a lower path or minimum. Two random cases that were searched again, harder and from another seed, gave the same within 1 meV, which is too few to say how often. The cell's size is still untested for atoms. The other functionals are at the main one's lattice constant, so part of their spread is strain. In graphene and h-BN, RPBE gains about 0.8 eV for each Å by which the sheet's bonds lengthen in all, which can be most of a low barrier, and rev-vdW-DF2 a third of that. "], "members": [{"member": "graphene", "note": "In r²SCAN+rVV10 the top lies 1.8 eV over the free atom, so a landed atom leaves the sheet more easily than it passes, unless leaving has as high a barrier, which wasn't calculated. The guest is one of the sheet's own elements, so it can fill an empty site, or change places with one of the sheet's atoms. Only its own passage was searched, and such an exchange may be far easier, so no rate is given. On this very path the guest pushes a like atom out of the lower face, and the highest point that was calculated before that lies only 0.6 eV over the landing, in r²SCAN+rVV10 on the quicker settings. So the element probably gets through far more easily than the barrier suggests, which is only that for the same atom to come out.", "r²SCAN+rVV10": 2.76, "HSE06+D3(BJ)": 2.98, "rev-vdW-DF2": 2.59, "RPBE+D3(0)": 2.64}, {"member": "hexagonal bilayer SiO₂", "note": "There is no barrier to give, as no path gave a reliable top. The roughly relaxed images of a path with no reliable top rise to about 1.9 eV over the upper landing, in r²SCAN+rVV10 on the quicker settings, though they may have skipped a higher point, or lie over a lower way."}, {"member": "monolayer 1H-MoS₂", "note": "A trap lies on the path, out of which the atom has to climb about 1.0 eV in r²SCAN+rVV10, more than the barrier from above. In r²SCAN+rVV10 the top lies 1.6 eV under the free atom, so the barrier and any rate are only those of moving between two bound sites, and not of getting free.", "r²SCAN+rVV10": 0.64, "HSE06+D3(BJ)": 0.7, "rev-vdW-DF2": 0.53, "RPBE+D3(0)": 0.57}, {"member": "monolayer 1H-WSe₂", "note": "A trap lies on the path, out of which the atom has to climb about 3.2 eV in r²SCAN+rVV10, more than the barrier from above. In r²SCAN+rVV10 the top lies 1.3 eV under the free atom, so the barrier and any rate are only those of moving between two bound sites, and not of getting free. The top isn't a saddle, but the lowest point nearby at which the states of 0 and 2 μB cross in r²SCAN+rVV10, so this path changes its total spin there, and no rate is given. Only those two were calculated there. Each functional's energy is the mean of the two, with the weights at which r²SCAN+rVV10's forces cancel, and the top's moments, gaps and charge are those of the state of 0 μB. ", "r²SCAN+rVV10": 0.22, "HSE06+D3(BJ)": 0.24, "rev-vdW-DF2": 0.15, "RPBE+D3(0)": 0.19}, {"member": "monolayer 1H-WS₂", "note": "A trap lies on the path, out of which the atom has to climb about 3.7 eV in r²SCAN+rVV10, more than the barrier from above. The top isn't a saddle, but the lowest point nearby at which the states of 0 and 2 μB cross in r²SCAN+rVV10, so this path changes its total spin there, and no rate is given. Only those two were calculated there. Each functional's energy is the mean of the two, with the weights at which r²SCAN+rVV10's forces cancel, and the top's moments, gaps and charge are those of the state of 0 μB. ", "r²SCAN+rVV10": 0.97, "HSE06+D3(BJ)": 1.02, "rev-vdW-DF2": 0.71, "RPBE+D3(0)": 0.9}, {"member": "monolayer h-BN", "note": "A trap lies on the path, out of which the atom has to climb about 2.4 eV in r²SCAN+rVV10, more than the barrier from above. In r²SCAN+rVV10 the top lies 0.9 eV over the free atom, so a landed atom leaves the sheet more easily than it passes, unless leaving has as high a barrier, which wasn't calculated. In r²SCAN+rVV10 the cell's moment is 2 μB at the upper landing and 0 at the top, so the barrier assumes that the spin changes freely on the way.", "r²SCAN+rVV10": 1.95, "HSE06+D3(BJ)": 1.95, "rev-vdW-DF2": 1.61, "RPBE+D3(0)": 1.54}], "agreement": {"margin": 0.1, "all methods": {"on_each_member's_sign": {"agree": 5, "disagree": 0}, "on_each_pair's_order": {"agree": 10, "disagree": 0}}, "HSE06+D3(BJ) against r²SCAN+rVV10": {"on_each_member's_sign": {"agree": 5, "disagree": 0}, "on_each_pair's_order": {"agree": 10, "disagree": 0}, "mean_difference": 0.07, "mean_absolute_difference_as_percent_of_the_mean_size": 5.4, "mean_absolute_difference_in_changes_between_members_as_percent_of_their_mean_size": 7.5}, "rev-vdW-DF2 against r²SCAN+rVV10": {"on_each_member's_sign": {"agree": 5, "disagree": 0}, "on_each_pair's_order": {"agree": 10, "disagree": 0}, "mean_difference": -0.19, "mean_absolute_difference_as_percent_of_the_mean_size": 14.5, "mean_absolute_difference_in_changes_between_members_as_percent_of_their_mean_size": 10.8}, "RPBE+D3(0) against r²SCAN+rVV10": {"on_each_member's_sign": {"agree": 5, "disagree": 0}, "on_each_pair's_order": {"agree": 10, "disagree": 0}, "mean_difference": -0.14, "mean_absolute_difference_as_percent_of_the_mean_size": 10.7, "mean_absolute_difference_in_changes_between_members_as_percent_of_their_mean_size": 12.7}}}, {"quantity": "the atom's binding energy in the deepest minimum that was found at the opening with the sheet's atoms in their places, from the free atom (positive where it binds), in eV", "methods_and_checks": ["Plane-wave PAW DFT in VASP 6.6.1, on a neutral, free-standing sheet. r²SCAN+rVV10 (in TaS₂ and NbS₂, rev-vdW-DF2) relaxed the minima and paths, which the learned potential PET-MAD-S 1.6 proposed, and the other functionals are single points at its structures. Energies are static, with no zero-point terms. This kind missed its only measured barrier: r²SCAN+rVV10 gives 4.2 eV for H through flat graphene, four times the 1.0 eV that one lab infers for it (Sun et al., arXiv:1912.09220), perhaps of another process. H's binding to graphene is within 3% of a value inferred from its lifetime on graphite, and Si's bond in graphene's vacancy within 4% of its imaged length. Six of seven observed sites or moments are right. The exception is H on h-BN, which is seen on B in a thin film, and here rests unbonded. Nothing is checked for the chalcogenides, or for a barrier at a defect. The search can miss a lower path or minimum. Two random cases that were searched again, harder and from another seed, gave the same within 1 meV, which is too few to say how often. The cell's size is still untested for atoms. The other functionals are at the main one's lattice constant, so part of their spread is strain. In graphene and h-BN, RPBE gains about 0.8 eV for each Å by which the sheet's bonds lengthen in all, which can be most of a low barrier, and rev-vdW-DF2 a third of that. "], "members": [{"member": "graphene", "r²SCAN+rVV10": 1.0, "HSE06+D3(BJ)": 0.97, "rev-vdW-DF2": 1.34, "RPBE+D3(0)": 1.13}, {"member": "hexagonal bilayer SiO₂", "note": "In r²SCAN+rVV10 a minimum with an atom of the sheet out of its place lies 0.76 eV deeper.", "r²SCAN+rVV10": 1.98, "HSE06+D3(BJ)": 2.03, "rev-vdW-DF2": 2.01, "RPBE+D3(0)": 1.92}, {"member": "monolayer 1H-MoS₂", "note": "In r²SCAN+rVV10 a minimum with an atom of the sheet out of its place lies 1.74 eV deeper.", "r²SCAN+rVV10": 2.72, "HSE06+D3(BJ)": 3.0, "rev-vdW-DF2": 3.13, "RPBE+D3(0)": 2.63}, {"member": "monolayer 1H-WSe₂", "note": "In r²SCAN+rVV10 a minimum with an atom of the sheet out of its place lies 0.5 eV deeper.", "r²SCAN+rVV10": 3.94, "HSE06+D3(BJ)": 4.12, "rev-vdW-DF2": 4.36, "RPBE+D3(0)": 3.87}, {"member": "monolayer 1H-WS₂", "note": "In r²SCAN+rVV10 a minimum with an atom of the sheet out of its place lies 1.73 eV deeper.", "r²SCAN+rVV10": 2.6, "HSE06+D3(BJ)": 2.79, "rev-vdW-DF2": 3.0, "RPBE+D3(0)": 2.49}, {"member": "monolayer h-BN", "note": "In r²SCAN+rVV10 a minimum with an atom of the sheet out of its place lies 0.42 eV deeper.", "r²SCAN+rVV10": 1.06, "HSE06+D3(BJ)": 1.0, "rev-vdW-DF2": 1.15, "RPBE+D3(0)": 1.03}], "agreement": {"margin": 0.1, "all methods": {"on_each_member's_sign": {"agree": 6, "disagree": 0}, "on_each_pair's_order": {"agree": 14, "disagree": 0, "too_close_to_tell": 1}}, "HSE06+D3(BJ) against r²SCAN+rVV10": {"on_each_member's_sign": {"agree": 6, "disagree": 0}, "on_each_pair's_order": {"agree": 14, "disagree": 0, "too_close_to_tell": 1}, "mean_difference": 0.102, "mean_absolute_difference_as_percent_of_the_mean_size": 5.9, "mean_absolute_difference_in_changes_between_members_as_percent_of_their_mean_size": 12.3}, "rev-vdW-DF2 against r²SCAN+rVV10": {"on_each_member's_sign": {"agree": 6, "disagree": 0}, "on_each_pair's_order": {"agree": 14, "disagree": 0, "too_close_to_tell": 1}, "mean_difference": 0.282, "mean_absolute_difference_as_percent_of_the_mean_size": 12.7, "mean_absolute_difference_in_changes_between_members_as_percent_of_their_mean_size": 14.6}, "RPBE+D3(0) against r²SCAN+rVV10": {"on_each_member's_sign": {"agree": 6, "disagree": 0}, "on_each_pair's_order": {"agree": 14, "disagree": 0, "too_close_to_tell": 1}, "mean_difference": -0.0383, "mean_absolute_difference_as_percent_of_the_mean_size": 3.7, "mean_absolute_difference_in_changes_between_members_as_percent_of_their_mean_size": 6.8}}}]}